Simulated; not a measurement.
{"property": "binding energies and charge levels of a defect pair", "host": "β-Si₃N₄", "formula": "Si3N4", "space_group": "P6_3/m", "defect": "Ge on a site of Si next to P on a site of Si", "symbol": "Ge_Si–P_Si", "method": "The defects' values and the gaps are calculated by DFT, and not measured. The main ones are the hybrid HSE06's, with PBE0's and r²SCAN's beside them where those were obtained. The program is the DFT code, a plane-wave PAW code, at 420 eV, with one mean-value k-point in each supercell. In every functional the cell is held at r²SCAN's lattice, and the host's sites and the distances between them are r²SCAN's. At each charge r²SCAN relaxed many starts in the small cell (sites, bonds made or broken, spins and random moves), and the best of those in the main cell. HSE06 then relaxed the best few at the charges that might be stable, with further starts where a carrier might settle on one atom. PBE0, whose gap is wider, relaxed HSE06's lowest states again. Charged cells have Kumagai and Oba's correction (Phys. Rev. B 89, 195205), by our own code, with the static permittivity. Band edges are the perfect crystal's in the same functional, a hybrid's from a coarse mesh plus r²SCAN's change to a fine one, and they aren't shifted to the measured gap. As a check of the size, r²SCAN's lowest structures were relaxed again in the large cell. There is no spin–orbit coupling, dispersion term or vibrational energy. Each run's spin is collinear and fixed. Open shells with no net spin were tried only on dangling bonds in a covalent crystal, or where some moments had turned over by themselves. Holes on separate anions were mostly tried only with parallel spins, so their net spin is undecided.", "known_error": "Against 60 measured levels of pairs, most of them in Si and none a deep one in an oxide, this method's HSE06 missed by 0.09 eV on average and by at most 0.42, so close levels or spins may be in the wrong order, and 14 of the 60 came out metastable or at or beyond a band's edge. Against 18 measured binding energies HSE06 missed by 0.21 eV on average and by at most 0.74, nearly always binding too strongly. Other functionals' values weren't checked against measurements. Levels in wide-gap oxides and nitrides are probably less sure, since they move with the share of exact exchange. The large cell moved about 95% of r²SCAN's levels and bindings by 0.09 eV or less, though it tends to move a layered host's further. Searching 61 defects again, with three times the random moves, found a lower state in HSE06 for 5 of them, by 0.2 to 0.5 eV, and at 7 of 183 stable charges.", "definitions": "The two parts are nearest neighbours of their kinds of site, except where an atom has left its site and joins them, and an interstitial lies beside its partner or on an atom beside it. A binding energy is the separate parts' energy less the pair's, so it's positive where they attract. At a fixed charge the parts share it in the cheapest way that their counted states allow, which may leave a hole (h⁺) or an electron (e⁻) to the crystal. At a given Fermi level each has its own stable charge, and electrons come and go at that level. A neutral defect is the lowest of its neutral state and its charged ones with their carriers given to the crystal, at the band's edge or self-trapped. Each charge has the lowest sites, shape and spin that were found for it, so a level may join states on unlike sites. Levels are thermodynamic. Stable charges, structures and unlabelled values are HSE06's. A level at or just beyond an edge is of a localised state, and may lie inside the real gap, above all where HSE06's is too narrow. Another functional's values are for the same charges, from its own valence band, and may lie outside its own gap. They're left out where no such state was obtained in it, or its lowest isn't counted. A state isn't counted if a carrier has over 30% of its weight spread on the far half of the atoms, so shallow, hydrogen-like levels are missing, and such a donor or acceptor shows as charged across the gap. Nor is one in which the host breaks down at an extreme charge, by joining its anions with more holes than the parts bring or by further atoms leaving their sites, though most that have a milder charge's shape do count, as do most pairs with v_O at +2. Such states weren't searched in full. A state's energy is its cell's less the perfect cell's, with its electrons exchanged at the valence band's top and no reservoir for its atoms. Its nearest atoms are in Å from its middle. An atom's moment is the spin in its share of the cell, which can be a neighbour's dangling bond's. A small v is a vacancy.", "notes_with_values_in_HSE06_unless_they_name_another_method": ["Some of these results are doubtful; see the notes after them."], "band_gap_eV": {"HSE06": 5.78, "PBE0": 6.54, "r2SCAN": 4.99}, "binding_energies": {"at_fixed_charge": [{"reaction": "Ge_Si(0) + P_Si(+1) → Ge_Si–P_Si(+1)", "binding_eV": {"HSE06": 0.06, "PBE0": 0.06, "r2SCAN": 0.06, "r2SCAN_in_the_large_cell": 0.07}}, {"reaction": "Ge_Si(0) + P_Si(-1) → Ge_Si–P_Si(-1)", "binding_eV": {"HSE06": 0.18, "PBE0": 0.18, "r2SCAN": 0.17, "r2SCAN_in_the_large_cell": 0.17}}, {"reaction": "Ge_Si(-2) + P_Si(-1) → Ge_Si–P_Si(-3)", "binding_eV": {"HSE06": -0.39, "PBE0": -0.39, "r2SCAN": -0.49, "r2SCAN_in_the_large_cell": -0.48}}, {"reaction": "Ge_Si(-2) + P_Si(-3) → Ge_Si–P_Si(-5)", "binding_eV": {"HSE06": -1.57, "PBE0": -1.58, "r2SCAN": -1.64, "r2SCAN_in_the_large_cell": -1.43}}], "by_fermi_level_in_HSE06": [{"fermi_level": "the valence band's top", "reaction": "Ge_Si(0) + P_Si(+1) → Ge_Si–P_Si(+1)", "binding_eV": {"HSE06": 0.06}}, {"fermi_level": "mid-gap", "reaction": "Ge_Si(0) + P_Si(+1) → Ge_Si–P_Si(+1)", "binding_eV": {"HSE06": 0.06}}, {"fermi_level": "the conduction band's bottom", "reaction": "Ge_Si(-2) + P_Si(-3) → Ge_Si–P_Si(-5)", "binding_eV": {"HSE06": -1.57}}], "between_neutral_defects_in_HSE06": {"binding_eV": {"HSE06": 0.2}, "with_their_carriers_in_the_crystal": []}, "further_apart_in_r2SCAN": {"charge": 1, "about": "Some pairings beyond nearest neighbours, on the nearest pair's kinds of site, each relaxed once at its spin, with no search. A negative energy means that it's bound more strongly.", "pairings": [{"sites_apart_Å": 3.89, "energy_above_the_nearest_pair_eV": {"r2SCAN": 0.09}}]}}, "stable_charges_in_HSE06": [1, -1, -3, -5], "charge_transition_levels": [{"transition": "(+1/-1)", "above_valence_band_eV": {"HSE06": 3.96, "PBE0": 4.35, "r2SCAN": 3.29, "r2SCAN_in_the_large_cell": 3.29}, "below_conduction_band_in_HSE06_eV": 1.81}, {"transition": "(-1/-3)", "above_valence_band_eV": {"HSE06": 5.03, "PBE0": 5.41, "r2SCAN": 4.36, "r2SCAN_in_the_large_cell": 4.36}, "below_conduction_band_in_HSE06_eV": 0.75}, {"transition": "(-3/-5)", "above_valence_band_eV": {"HSE06": 5.58, "PBE0": 5.97, "r2SCAN": 4.9, "r2SCAN_in_the_large_cell": 4.81}, "below_conduction_band_in_HSE06_eV": 0.2}], "levels_of_metastable_charges_between": [{"transition": "(+1/0)", "above_valence_band_eV": {"HSE06": 4.6, "r2SCAN": 3.89}, "below_conduction_band_in_HSE06_eV": 1.18}, {"transition": "(0/-1)", "above_valence_band_eV": {"HSE06": 3.33, "r2SCAN": 2.68}, "below_conduction_band_in_HSE06_eV": 2.45}, {"transition": "(-1/-2)", "above_valence_band_eV": {"HSE06": 5.39, "r2SCAN": 4.65}, "below_conduction_band_in_HSE06_eV": 0.38}, {"transition": "(-2/-3)", "above_valence_band_eV": {"HSE06": 4.67, "r2SCAN": 4.07}, "below_conduction_band_in_HSE06_eV": 1.11}, {"transition": "(-4/-5)", "above_valence_band_eV": {"HSE06": 5.17, "r2SCAN": 4.59}, "below_conduction_band_in_HSE06_eV": 0.61}], "parts_alone": {"Ge_Si": {"stable_charges_in_HSE06": [0, -2], "charge_transition_levels": [{"transition": "(0/-2)", "above_valence_band_eV": {"HSE06": 4.74, "PBE0": 5.13, "r2SCAN": 4.03, "r2SCAN_in_the_large_cell": 4.03}, "below_conduction_band_in_HSE06_eV": 1.03}], "levels_of_metastable_charges_between": [{"transition": "(0/-1)", "above_valence_band_eV": {"HSE06": 5.65, "r2SCAN": 4.94}, "below_conduction_band_in_HSE06_eV": 0.13}, {"transition": "(-1/-2)", "above_valence_band_eV": {"HSE06": 3.84, "r2SCAN": 3.12}, "below_conduction_band_in_HSE06_eV": 1.94}]}, "P_Si": {"stable_charges_in_HSE06": [1, -1, -3], "charge_transition_levels": [{"transition": "(+1/-1)", "above_valence_band_eV": {"HSE06": 4.02, "PBE0": 4.4, "r2SCAN": 3.34, "r2SCAN_in_the_large_cell": 3.34}, "below_conduction_band_in_HSE06_eV": 1.76}, {"transition": "(-1/-3)", "above_valence_band_eV": {"HSE06": 4.99, "PBE0": 5.38, "r2SCAN": 4.32, "r2SCAN_in_the_large_cell": 4.34}, "below_conduction_band_in_HSE06_eV": 0.79}], "levels_of_metastable_charges_between": [{"transition": "(+1/0)", "above_valence_band_eV": {"HSE06": 4.73, "r2SCAN": 4.01}, "below_conduction_band_in_HSE06_eV": 1.05}, {"transition": "(0/-1)", "above_valence_band_eV": {"HSE06": 3.31, "r2SCAN": 2.67}, "below_conduction_band_in_HSE06_eV": 2.47}, {"transition": "(-1/-2)", "above_valence_band_eV": {"HSE06": 5.28, "PBE0": 5.67, "r2SCAN": 4.54, "r2SCAN_in_the_large_cell": 4.56}, "below_conduction_band_in_HSE06_eV": 0.49}, {"transition": "(-2/-3)", "above_valence_band_eV": {"HSE06": 4.7, "PBE0": 5.08, "r2SCAN": 4.1, "r2SCAN_in_the_large_cell": 4.12}, "below_conduction_band_in_HSE06_eV": 1.08}]}}, "states": [{"method": "HSE06", "charge": 1, "stable_for_fermi_levels_eV": [0.0, 3.96], "net_spin_μB": 0, "structure": "One Ge lies on a 4-fold site of Si, with 4 N at 1.81 to 1.88 Å. One P lies on a 4-fold site of Si, with 4 N at 1.64 to 1.66 Å. Those two atoms are 3.11 Å apart.", "energy_eV": {"HSE06": -3776.753}, "of_which_Kumagai_Oba_correction_eV": 0.259, "nearest_atoms": ["Ge 1.13 0.78 0.72", "P -1.13 -0.78 -0.72", "N -0.38 -0.32 0.66", "N -1.32 -2.42 -0.73", "N -2.65 -0.10 -0.72", "N -0.34 -0.29 -2.10", "N 2.55 -0.34 0.74", "N 1.06 1.76 -0.79", "N 1.04 1.74 2.25"]}, {"method": "HSE06", "charge": 0, "stable_for_fermi_levels_eV": null, "net_spin_μB": 1, "structure": "One P lies on a 4-fold site of Si, with 4 N at 1.56 to 1.67 Å. One Ge lies on a 4-fold site of Si, with 4 N at 1.86 to 2.02 Å. Those two atoms are 3.07 Å apart. Its largest moments, in μB, are 0.37 on Ge, 0.16 on N and 0.15 on N.", "energy_eV": {"HSE06": -3772.156}, "of_which_Kumagai_Oba_correction_eV": 0}, {"method": "HSE06", "charge": -1, "stable_for_fermi_levels_eV": [3.96, 5.03], "net_spin_μB": 0, "structure": "One P lies between the sites, with 3 N at 1.72 to 1.76 Å. One Ge lies on a 4-fold site of Si, with 4 N at 1.81 to 1.86 Å. A 4-fold site of Si is empty, 1.44 Å from the P and 2.79 Å from the Ge. Those two atoms are 3.17 Å apart.", "energy_eV": {"HSE06": -3768.827}, "of_which_Kumagai_Oba_correction_eV": 0.156, "nearest_atoms": ["P 0.81 0.51 -0.96", "Ge -0.40 -0.26 1.87", "N 0.63 -0.56 0.40", "N -0.59 1.52 -0.92", "N 0.59 -0.55 -2.34", "N -2.07 -0.97 1.99", "N -2.08 -0.98 -0.90", "N -0.62 1.55 1.97", "N 0.47 -0.71 3.45"], "next_state_found": {"method": "HSE06", "higher_by_eV": {"HSE06": 0.14}, "net_spin_μB": 0, "structure": "One Ge lies on a 4-fold site of Si, with 4 N at 1.82 Å. One P lies between the sites, with 3 N at 1.72 to 1.77 Å. A 4-fold site of Si is empty, 4.63 Å from the Ge and 1.40 Å from the P. Those two atoms are 3.52 Å apart."}}, {"method": "HSE06", "charge": -2, "stable_for_fermi_levels_eV": null, "net_spin_μB": 1, "structure": "One Ge lies on a 4-fold site of Si, with 4 N at 1.82 to 1.83 Å. One P lies between the sites, with 2 N at 1.73 to 1.75 Å. A 4-fold site of Si is empty, 4.63 Å from the Ge and 1.67 Å from the P. Those two atoms are 3.28 Å apart. Its largest moments, in μB, are 0.57 on P and 0.10 on N.", "energy_eV": {"HSE06": -3763.436}, "of_which_Kumagai_Oba_correction_eV": 0.734}, {"method": "HSE06", "charge": -3, "stable_for_fermi_levels_eV": [5.03, 5.58], "net_spin_μB": 0, "structure": "One Ge lies on a 4-fold site of Si, with 4 N at 1.82 to 1.84 Å. One P lies between the sites, with 2 N at 1.78 Å and 1 Si at 2.23 Å. A 4-fold site of Si is empty, 4.64 Å from the Ge and 1.82 Å from the P. Those two atoms are 3.18 Å apart.", "energy_eV": {"HSE06": -3758.769}, "of_which_Kumagai_Oba_correction_eV": 1.712, "nearest_atoms": ["Ge -2.53 -0.46 -0.18", "P 0.44 0.49 0.37", "N 1.87 0.97 1.32", "N 0.66 -1.17 -0.23", "N -4.23 -1.12 -0.20", "N -1.84 -1.09 1.37", "N -1.67 -0.90 -1.74", "N -2.76 1.37 -0.19", "N 3.57 -1.16 -0.17", "N 2.19 1.04 -1.81", "Si -0.11 -1.46 1.29"], "next_state_found": {"method": "HSE06", "higher_by_eV": {"HSE06": 0.2}, "net_spin_μB": 0, "structure": "One P lies between the sites, with 2 N at 1.78 Å and 1 Si at 2.23 Å. One Ge lies on a 4-fold site of Si, with 4 N at 1.71 to 1.88 Å. A 4-fold site of Si is empty, 1.81 Å from the P and 2.90 Å from the Ge. Those two atoms are 4.65 Å apart."}}, {"method": "HSE06", "charge": -4, "stable_for_fermi_levels_eV": null, "net_spin_μB": 1, "structure": "One Ge lies 0.32 Å from a 4-fold site of Si, with 4 N at 1.89 to 1.99 Å and 1 P at 2.35 Å. One P lies between the sites, with 1 N at 1.77 Å and 1 Ge at 2.35 Å. A 4-fold site of Si is empty, 4.35 Å from the Ge and 2.25 Å from the P. Those two atoms are 2.35 Å apart. Its largest moments, in μB, are 0.67 on P.", "energy_eV": {"HSE06": -3752.786}, "of_which_Kumagai_Oba_correction_eV": 3.05}, {"method": "HSE06", "charge": -5, "stable_for_fermi_levels_eV": [5.58, 5.78], "net_spin_μB": 0, "structure": "One Ge lies 0.31 Å from a 4-fold site of Si, with 4 N at 1.92 to 2.00 Å and 1 P at 2.26 Å. One P lies between the sites, with 1 N at 1.84 Å and 1 Ge at 2.26 Å. A 4-fold site of Si is empty, 4.34 Å from the Ge and 2.36 Å from the P. Those two atoms are 2.26 Å apart.", "energy_eV": {"HSE06": -3747.616}, "of_which_Kumagai_Oba_correction_eV": 4.845, "nearest_atoms": ["Ge -2.13 -0.40 0.00", "P -0.07 0.52 0.00", "N 0.58 -1.20 0.00", "N 3.68 -1.26 -0.01", "N -2.89 1.37 0.00", "N -1.70 -1.30 -1.66", "N -1.70 -1.30 1.67", "N 2.42 0.97 1.63", "N 2.43 0.97 -1.64", "N -3.98 -1.16 0.00"]}, {"method": "HSE06", "charge": -6, "stable_for_fermi_levels_eV": null, "net_spin_μB": 1, "structure": "One Ge lies 0.31 Å from a 4-fold site of Si, with 4 N at 1.83 to 1.97 Å and 1 P at 2.32 Å. One P lies between the sites, with 2 Si at 2.27 to 2.73 Å, 1 Ge at 2.32 Å and 6 N at 2.77 to 2.90 Å. A 4-fold site of Si is empty, 2.64 Å from the Ge and 2.77 Å from the P. Those two atoms are 2.32 Å apart. Of the host's other atoms, these have drawn together: Si–N from 3.11 to 1.77 Å. Its largest moments, in μB, are 0.67 on P and 0.12 on N.", "energy_eV": {"HSE06": -3740.661}, "of_which_Kumagai_Oba_correction_eV": 6.833}, {"method": "HSE06", "charge": -7, "stable_for_fermi_levels_eV": null, "net_spin_μB": 0, "structure": "One Ge lies on a 4-fold site of Si, with 4 N at 1.88 to 1.99 Å and 1 P at 2.27 Å. One P lies between the sites, with 1 Ge at 2.27 Å, 3 Si at 2.32 to 2.99 Å and 6 N at 2.76 to 3.00 Å. A 4-fold site of Si is empty, 5.31 Å from the Ge and 3.51 Å from the P. Those two atoms are 2.27 Å apart. Of the host's other atoms, these have drawn together: Si–N from 3.11 to 1.77 Å. Of the host's other atoms, these have drawn apart: Si–N from 1.73 to 2.58 Å.", "energy_eV": {"HSE06": -3735.08}, "of_which_Kumagai_Oba_correction_eV": 9.053}], "search": {"charges_tried": [-7, -6, -5, -4, -3, -2, -1, 0, 1, 2, 3], "r2SCAN_relaxations_in_the_small_cell": 703, "r2SCAN_relaxations_in_the_main_cell": 82, "HSE06_relaxations": 30}, "host_crystal": {"lattice": "relaxed in r²SCAN", "primitive_cell_Å": ["0.0000 0.0000 -2.9056", "3.8027 -6.5865 0.0000", "-7.6055 0.0000 0.0000"], "atoms_Å": ["Si -4.0126 -3.9121 -2.1792", "Si 0.2099 -2.6744 -0.7264", "Si 1.3817 -5.4311 -0.7264", "Si -5.1844 -1.1554 -2.1792", "Si -2.2112 -1.5190 -2.1792", "Si -1.5916 -5.0676 -0.7264", "N -3.8027 -2.1955 -2.1792", "N 0.0000 -4.3910 -0.7264", "N -2.4278 -4.6168 -2.1792", "N -1.3750 -1.9697 -0.7264", "N -4.8211 -4.4109 -0.7264", "N 1.0184 -2.1756 -2.1792", "N 1.4094 -6.3806 -2.1792", "N -5.2121 -0.2059 -0.7264"], "static_permittivity_in_r2SCAN_xx_yy_zz": [7.7, 7.7, 7.7], "supercells": {"small": {"atoms": 84, "nearest_image_Å": 9.6}, "main": {"atoms": 168, "nearest_image_Å": 13.2, "matrix": [[0, 2, 1], [0, 1, -1], [-4, -1, 0]], "k_point": [0.105, -0.188, -0.292]}, "large": {"atoms": 336, "nearest_image_Å": 16.3}}}, "notes_on_the_results": {"notes_with_values_in_HSE06_unless_they_name_another_method": ["Ge_Si–P_Si(-3) has rearranged so that its parts' sites are 4.65 Å apart, against 2.91 Å for the nearest such sites, so its binding and levels aren't those of a plain pair on nearest sites. One on neighbouring sites was 0.20 eV higher.", "Ge_Si–P_Si(-3) has more electrons than such parts usually hold, near the conduction band, so some may be the host's own.", "Ge_Si–P_Si(-5) has rearranged so that its parts' sites are 4.65 Å apart, against 2.91 Å for the nearest such sites, so its binding and levels aren't those of a plain pair on nearest sites.", "Ge_Si–P_Si(-5) has more electrons than such parts usually hold, near the conduction band, so some may be the host's own.", "Ge_Si–P_Si(-5) has a charge correction of 4.8 eV, so its energy is less sure.", "Ge_Si–P_Si(-5) fits a point charge poorly, so its correction may be off by 0.2 eV, by a rough estimate.", "P_Si(-3) has more electrons than such parts usually hold, near the conduction band, so some may be the host's own."]}, "run_times": ["search of many r²SCAN relaxations, four at a time, in the small cell, 14 runs (84 atoms): 369 to 2,090 s each on 16 vCPUs (AMD EPYC).", "r²SCAN relaxation, in the main cell, 84 runs: 33 to 425 s each on 8 vCPUs (AMD EPYC, Intel Xeon).", "HSE06 band edges, in the primitive cell (14 atoms): 13 s on 32 vCPUs (AMD EPYC).", "r²SCAN band edges, in the primitive cell, 2 runs (14 atoms): 4 to 16 s each on 32 vCPUs (AMD EPYC).", "HSE06 relaxation, in the main cell, 31 runs: 5 to 28 s each on one H100.", "r²SCAN relaxation, in the large cell: 35 s on 32 vCPUs (AMD EPYC).", "r²SCAN relaxation, in the large cell, 4 runs: 5 to 6 s each on one H100.", "PBE0 relaxation, in the main cell, 5 runs: 5 s each on one H100.", "PBE0 band edges, in the primitive cell (14 atoms): 11 s on 32 vCPUs (AMD EPYC)."]}